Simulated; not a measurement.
{"formula": "MnPt3Te8", "space_group": "R-3m", "property": "plasma frequency and Fermi velocity", "method": {"name": "r²SCAN+rVV10", "program": "The DFT code and BoltzTraP2 26.3.1", "known_error": "In our tests on 28 metals, its plasma frequencies missed the measured ones by 13% in the median and were mostly too high, most of all in the magnets Fe and FeSn, at 1.7 and 2.6 times the measured."}, "notes": ["BoltzTraP2 interpolated the bands from 184 irreducible k-points. The sums over the Fermi surface are at 300 K, without spin–orbit coupling. The plasma frequency is Drude's, unscreened. All electrons are taken to have one mean free path λ, which isn't calculated. Correlations that make electrons heavier are left out.", "These are the figures of the magnetic order that is given, and can change much with that order.", "The remaining notes are on the crystal's structure and ground state.", "r²SCAN+rVV10 can give a metal moments that are too large, or that the real one lacks, and can choose the wrong order."], "structure": {"cell": {"a": 7.913, "c": 18.112}, "sites": [["Mn", "3a", 0, 0, 0], ["Pt", "9e", 0.5, 0, 0], ["Te", "6c", 0, 0, 0.2562], ["Te", "18h", 0.1646, 0.8354, 0.5869]], "relaxed_in": "r²SCAN+rVV10", "starting_structure": "a calculated one from the Alexandria database"}, "values": {"plasma_frequency_eV": 2.54, "rms_fermi_velocity_1e5_m_per_s": 5.06, "resistivity_times_mean_free_path_1e-16_ohm_m2": 39.9, "lowest_plasma_frequency_eV": 2.45, "highest_plasma_frequency_eV": 2.59, "resistivity_times_mean_free_path_along_best_axis_1e-16_ohm_m2": 39.7, "resistivity_times_mean_free_path_along_worst_axis_1e-16_ohm_m2": 40.4, "spin_polarisation_of_current_percent": 23}, "ground_state": {"method": "r²SCAN+rVV10", "program": "dft", "energy_above_hull_meV_per_atom": 42, "magnetic_order": "ferromagnetic"}, "notes_on_the_results": {"notes": ["The plasma frequency is 2.59 eV in the ab plane and 2.45 along c, with a root mean square of 2.54.", "The resistivity times λ is 39.7 × 10⁻¹⁶ Ω m² in the ab plane and 40.4 along c, with a harmonic mean of 39.9.", "The mean plasma frequency is 1.99 eV for the majority spin and 1.57 eV for the minority spin, which add in squares. In these sums the two spins have 0.16 and 0.10 states per eV and atom, with root-mean-square velocities of 5.04 and 5.08 × 10⁵ m/s. With one relaxation time, the current's spin polarisation is 23%, in favour of the majority spin.", "The remaining notes are on the crystal's structure and ground state.", "The crystal's relaxation began in space group C2/m with 12 atoms in the primitive cell, and ended within 0.03 Å of the higher symmetry of space group R-3m.", "Spin–orbit coupling takes the ground state's density of states at the Fermi level from 0.27 to 0.32 per eV per atom."]}, "run_times": {"this_property": ["r²SCAN+rVV10 single point with band energies, 3 runs (12 atoms, 384 k-points, spin-polarised): from 29 s (bands at 68 k-points) to 1.7 min (bands at 320 k-points) on 16 vCPUs, summing to 2.9 min.", "BoltzTraP2, band interpolation and Boltzmann transport, 2 runs (12 atoms, 13 bands): 7 s (184 irreducible k-points) and 8 s (68 irreducible k-points) on 4 vCPUs (Intel Xeon).", "Together these used 47 vCPU-minutes."]}}